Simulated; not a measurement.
{"series": "Core levels of the products of the adsorption of O2 on the bare (100) faces of group IV", "what_changes": "the crystal", "about": "These values are gathered from the members' own records, and the series may have further members that aren't given here. A pair of members is compared in the methods that have both. The methods disagree on it if two put it in opposite orders, each by more than any stated margin, and it's otherwise too close to tell if one is within that margin. Signs are counted likewise. A percentage is null where the mean size is within the margin. Agreement between methods doesn't show that they're right.", "quantities": [{"quantity": "O 1s binding energy from the clean face's vacuum level, in eV", "methods_and_checks": ["Plane-wave PAW DFT in VASP 6.6.1, as the difference of total energies with and without a core hole, corrected on a surface for the hole's periodic images. Each functional takes the same structure, which r²SCAN+rVV10 in our DFT code relaxed, mostly from a learned potential's proposal. Each element's binding energies are tied to one measured line, so the functionals' agreement on their size shows little, and it's their changes between members that test them. The runs have a frozen core, and on our test molecules r²SCAN's 2p shifts of Al, Si, P and S were on average 6 to 7% larger than all-electron PySCF's, by up to 0.6 eV, and some metals' were off by as large a share or more. A small shift whose initial- and final-state parts nearly cancel can be off by a larger one. A member with unlike atoms of an element gives the sort that its note names. Unless the quantity names an element, that atom can be of another element from one member to the next, as the one that binds comes first. Outside metals each face has its own zero, its vacuum level, so a change of binding energy between faces includes that of their potentials, and spectra wouldn't show it as it stands. Members can differ in their site and coverage, and their own records have the known errors."], "members": [{"member": "bare Si₀.₅Ge₀.₅(100), with buckled dimers (p(2×2))", "note": "1s of O, bonded to 2 Si and Ge of the surface", "r²SCAN": 536.59, "HSE06": 536.48, "PBEsol": 536.58}, {"member": "bare Ge(100), with buckled dimers (p(2×2))", "note": "1s of O, bonded to 3 Ge of the surface", "r²SCAN": 535.51, "HSE06": 535.41, "PBEsol": 535.59}], "agreement": {"margin": 0.1, "all methods": {"on_each_member's_sign": {"agree": 2, "disagree": 0}, "on_each_pair's_order": {"agree": 1, "disagree": 0}}, "HSE06 against r²SCAN": {"on_each_member's_sign": {"agree": 2, "disagree": 0}, "on_each_pair's_order": {"agree": 1, "disagree": 0}, "mean_difference": -0.105, "mean_absolute_difference_as_percent_of_the_mean_size": 0.0, "mean_absolute_difference_in_changes_between_members_as_percent_of_their_mean_size": 0.9}, "PBEsol against r²SCAN": {"on_each_member's_sign": {"agree": 2, "disagree": 0}, "on_each_pair's_order": {"agree": 1, "disagree": 0}, "mean_difference": 0.035, "mean_absolute_difference_as_percent_of_the_mean_size": 0.0, "mean_absolute_difference_in_changes_between_members_as_percent_of_their_mean_size": 8.3}}}, {"quantity": "shift from the substrate's own line, of a surface atom that the species has changed, in eV", "methods_and_checks": ["Plane-wave PAW DFT in VASP 6.6.1, as the difference of total energies with and without a core hole, corrected on a surface for the hole's periodic images. Each functional takes the same structure, which r²SCAN+rVV10 in our DFT code relaxed, mostly from a learned potential's proposal. Each element's binding energies are tied to one measured line, so the functionals' agreement on their size shows little, and it's their changes between members that test them. The runs have a frozen core, and on our test molecules r²SCAN's 2p shifts of Al, Si, P and S were on average 6 to 7% larger than all-electron PySCF's, by up to 0.6 eV, and some metals' were off by as large a share or more. A small shift whose initial- and final-state parts nearly cancel can be off by a larger one. A member with unlike atoms of an element gives the sort that its note names. Unless the quantity names an element, that atom can be of another element from one member to the next, as the one that binds comes first. Outside metals each face has its own zero, its vacuum level, so a change of binding energy between faces includes that of their potentials, and spectra wouldn't show it as it stands. Members can differ in their site and coverage, and their own records have the known errors."], "members": [{"member": "bare Si₀.₅Ge₀.₅(100), with buckled dimers (p(2×2))", "note": "2p3/2 of surface Si bonded to 2 Ge, and to 2 O of the species", "r²SCAN": 1.53, "HSE06": 1.52, "PBEsol": 1.37}, {"member": "bare Ge(100), with buckled dimers (p(2×2))", "note": "3d5/2 of surface Ge bonded to 2 Ge, and to 2 O of the species", "r²SCAN": 0.79, "HSE06": 0.83, "PBEsol": 0.73}], "agreement": {"margin": 0.1, "all methods": {"on_each_member's_sign": {"agree": 2, "disagree": 0}, "on_each_pair's_order": {"agree": 1, "disagree": 0}}, "HSE06 against r²SCAN": {"on_each_member's_sign": {"agree": 2, "disagree": 0}, "on_each_pair's_order": {"agree": 1, "disagree": 0}, "mean_difference": 0.015, "mean_absolute_difference_as_percent_of_the_mean_size": 2.2, "mean_absolute_difference_in_changes_between_members_as_percent_of_their_mean_size": 6.8}, "PBEsol against r²SCAN": {"on_each_member's_sign": {"agree": 2, "disagree": 0}, "on_each_pair's_order": {"agree": 1, "disagree": 0}, "mean_difference": -0.11, "mean_absolute_difference_as_percent_of_the_mean_size": 9.5, "mean_absolute_difference_in_changes_between_members_as_percent_of_their_mean_size": 13.5}}}]}